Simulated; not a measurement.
{"formula": "BaPt3Ga2", "space_group": "P6/mmm", "property": "plasma frequency and Fermi velocity", "method": {"name": "r²SCAN", "program": "The DFT code and BoltzTraP2 26.3.1", "known_error": "In our tests on 28 metals, its plasma frequencies missed the measured ones by 13% in the median and were mostly too high, most of all in the magnets Fe and FeSn, at 1.7 and 2.6 times the measured."}, "notes": ["BoltzTraP2 interpolated the bands from 360 irreducible k-points. The sums over the Fermi surface are at 300 K, without spin–orbit coupling. The plasma frequency is Drude's, unscreened. All electrons are taken to have one mean free path λ, which isn't calculated. Correlations that make electrons heavier are left out."], "structure": {"cell": {"a": 5.785, "c": 3.96}, "sites": [["Ba", "1a", 0, 0, 0], ["Pt", "3g", 0.5, 0, 0.5], ["Ga", "2c", "1/3", "2/3", 0]], "relaxed_in": "r²SCAN", "starting_structure": "a calculated one from the Open Quantum Materials Database"}, "values": {"plasma_frequency_eV": 5.31, "rms_fermi_velocity_1e5_m_per_s": 8.77, "resistivity_times_mean_free_path_1e-16_ohm_m2": 16.9, "lowest_plasma_frequency_eV": 3.15, "highest_plasma_frequency_eV": 8.04, "resistivity_times_mean_free_path_along_best_axis_1e-16_ohm_m2": 8.22, "resistivity_times_mean_free_path_along_worst_axis_1e-16_ohm_m2": 35.7}, "ground_state": {"method": "r²SCAN", "program": "dft", "energy_above_hull_meV_per_atom": 0, "magnetic_order": "none"}, "notes_on_the_results": {"notes": ["The plasma frequency is 3.15 eV in the ab plane and 8.04 along c, with a root mean square of 5.31. On their own k-mesh, these sums have 0.27 states per eV and atom at the Fermi level.", "The resistivity times λ is 35.7 × 10⁻¹⁶ Ω m² in the ab plane and 8.22 along c, with a harmonic mean of 16.9."]}, "run_times": {"this_property": ["r²SCAN single point with band energies, 2 runs (6 atoms, 490 k-points): 12 s (bands at 171 k-points) and 15 s (bands at 70 k-points) on 4 vCPUs (AMD EPYC).", "r²SCAN single point with band energies, 3 runs (6 atoms, 490 k-points): from 8 s (bands at 360 k-points) to 11 s (bands at 320 k-points) on 16 vCPUs (AMD EPYC), summing to 30 s.", "BoltzTraP2, band interpolation and Boltzmann transport, 3 runs (6 atoms, 5 bands): from 11 s (70 irreducible k-points) to 14 s (360 irreducible k-points) on 4 vCPUs (Intel Xeon), summing to 37 s.", "Together these used 12 vCPU-minutes."]}}